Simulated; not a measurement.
{"formula": "Y6MgZn2", "space_group": "Immm", "property": "plasma frequency and Fermi velocity", "method": {"name": "r²SCAN", "program": "The DFT code and BoltzTraP2 26.3.1", "known_error": "In our tests on 28 metals, its plasma frequencies missed the measured ones by 13% in the median and were mostly too high, most of all in the magnets Fe and FeSn, at 1.7 and 2.6 times the measured."}, "notes": ["BoltzTraP2 interpolated the bands from 512 irreducible k-points. The sums over the Fermi surface are at 300 K, without spin–orbit coupling. The plasma frequency is Drude's, unscreened. All electrons are taken to have one mean free path λ, which isn't calculated. Correlations that make electrons heavier are left out."], "structure": {"cell": {"a": 9.785, "b": 9.956, "c": 10.324}, "sites": [["Y", "8l", 0, 0.2899, 0.3163], ["Y", "8m", 0.2053, 0, 0.2389], ["Y", "8n", 0.1835, 0.2774, 0], ["Mg", "2a", 0, 0, 0], ["Mg", "2c", 0.5, 0.5, 0], ["Zn", "4e", 0.364, 0, 0], ["Zn", "4j", 0.5, 0, 0.3785]], "relaxed_in": "r²SCAN", "starting_structure": "a calculated one from the Alexandria database"}, "values": {"plasma_frequency_eV": 1.63, "rms_fermi_velocity_1e5_m_per_s": 1.9, "resistivity_times_mean_free_path_1e-16_ohm_m2": 37.3, "lowest_plasma_frequency_eV": 1.24, "highest_plasma_frequency_eV": 1.96, "resistivity_times_mean_free_path_along_best_axis_1e-16_ohm_m2": 26.4, "resistivity_times_mean_free_path_along_worst_axis_1e-16_ohm_m2": 56.9}, "ground_state": {"method": "r²SCAN", "program": "dft", "energy_above_hull_meV_per_atom": 39, "magnetic_order": "none"}, "notes_on_the_results": {"notes": ["The plasma frequency is 1.96 eV along a, 1.63 along c and 1.24 along b, with a root mean square of 1.63. On their own k-mesh, these sums have 0.79 states per eV and atom at the Fermi level.", "The resistivity times λ is 26.4 × 10⁻¹⁶ Ω m² along a, 40.1 along c and 56.9 along b, with a harmonic mean of 37.3."]}, "run_times": {"this_property": ["r²SCAN single point with band energies, 7 runs (18 atoms, 96 k-points): from 17 s (bands at 38 k-points) to 96 s (bands at 320 k-points) on 16 vCPUs, summing to 5.8 min.", "BoltzTraP2, band interpolation and Boltzmann transport, 4 runs (18 atoms, 13 bands): from 3 s (38 irreducible k-points) to 6 s (512 irreducible k-points) on 4 vCPUs (AMD EPYC), summing to 16 s.", "Together these used 94 vCPU-minutes."]}}